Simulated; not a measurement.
{"formula": "Mg6NiRh5", "space_group": "Immm", "property": "Bader charges", "method": {"name": "r²SCAN, with Bader's analysis of the density", "program": "our DFT code", "known_error": "In our tests on over 100 crystals, our DFT code's and VASP's mean charges of an element differed by 0.01 e in the median, and by about 0.3 e at most, in perchlorates, where our DFT code's match a calculation with all the electrons."}, "notes": ["Sites are numbered by element in the order of the structure's list, and are given only where an element's atoms differ by 0.05 e or more.", "A Bader charge is not an oxidation state: in a salt it's usually smaller, and in an alloy it also counts how the atoms share the space.", "Our own script averages the atoms' charges, and gives any maximum of the density on a bond between two like atoms of a non-metal or metalloid to those atoms.", "Electrons between the atoms, as in an electride, count as an atom's unless the density has a maximum there."], "structure": {"cell": {"a": 4.346, "b": 6.174, "c": 13.042}, "sites": [["Mg", "4g", 0, 0.2507, 0], ["Mg", "8l", 0, 0.2497, 0.3332], ["Ni", "2b", 0, 0.5, 0.5], ["Rh", "2c", 0.5, 0.5, 0], ["Rh", "4i", 0, 0, 0.1637], ["Rh", "4j", 0.5, 0, 0.3333]], "relaxed_in": "r²SCAN", "starting_structure": "a calculated one from the Alexandria database"}, "values": {"mean_charges_e": {"Mg": 1.58, "Ni": -1.06, "Rh": -1.68}, "charges_of_unlike_sites_e": {"Rh1": -1.71, "Rh2": -1.73, "Rh3": -1.62}, "mean_basin_volumes_Å3": {"Mg": 5.2, "Ni": 19.8, "Rh": 24.9}}, "ground_state": {"method": "r²SCAN", "program": "our DFT code", "energy_above_hull_meV_per_atom": 6, "magnetic_order": "none"}, "run_times": {"this_property": ["Our DFT code, r²SCAN single point with Bader charges (12 atoms, 480 k-points): 38 s on 4 vCPUs (AMD EPYC)."]}}